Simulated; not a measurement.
{"formula": "Rb2Ni(SeO4)2·6H2O", "space_group": "P2_1/c", "property": "band gap and magnetic moments under pressure", "method": {"name": "r²SCAN+U (U = 2.4 eV on Ni), from cells of slightly less and more volume with the shape and atoms relaxed, at 0 K", "program": "dft", "known_error": "In our tests of r²SCAN on nine mostly stiff crystals without moments, the gap's dE/d ln V was on average 1.0 eV from the measured one and its dE/dP 7 meV per GPa, though a soft crystal's error per GPa can be many times that, and those tests say nothing of a magnet's slopes."}, "notes": ["The remaining notes are on the crystal's structure and ground state.", "In our tests on oxides of divalent Mn or Ni, the gap in r²SCAN with a U was mostly too narrow, by up to 1.8 eV.", "r²SCAN+U can choose the wrong magnetic order, or give one to a crystal that really has none."], "caution": "The crystal's structure or ground state is in some doubt; see the notes after the results.", "values": {"gap_slope_with_pressure_meV_per_GPa": -55.1, "gap_slope_with_log_volume_eV": 1.47, "least_direct_gap_slope_with_log_volume_eV": 1.17, "log_moment_slope_with_log_volume": -0.02, "hydrostatic_bulk_modulus_GPa": 26.8}, "structure": {"cell": {"a": 6.348, "b": 12.548, "c": 9.255, "beta": 105.22}, "sites": [["Rb", "4e", 0.343, 0.1553, 0.6359], ["Ni", "2a", 0, 0, 0], ["H", "4e", 0.0018, 0.6821, 0.6432], ["H", "4e", 0.0715, 0.5932, 0.7659], ["H", "4e", 0.0911, 0.1246, 0.2401], ["H", "4e", 0.3121, 0.0883, 0.2051], ["H", "4e", 0.3355, 0.5543, 0.4052], ["H", "4e", 0.3227, 0.6379, 0.5269], ["Se", "4e", 0.2693, 0.6369, 0.0945], ["O", "4e", 0.0269, 0.1078, 0.8339], ["O", "4e", 0.0378, 0.6802, 0.124], ["O", "4e", 0.1606, 0.1104, 0.1592], ["O", "4e", 0.2233, 0.5643, 0.9417], ["O", "4e", 0.294, 0.5625, 0.4995], ["O", "4e", 0.4029, 0.5627, 0.2364], ["O", "4e", 0.4252, 0.7395, 0.0811]], "relaxed_in": "r²SCAN+U (U = 2.4 eV on Ni)", "starting_structure": "a measured one from the Crystallography Open Database"}, "ground_state": {"method": "r²SCAN+U", "program": "dft", "energy_above_hull_meV_per_atom": 0, "band_gap_eV": 4.32, "magnetic_order": "ferromagnetic", "kind_of_order_is_decided_in_this_method": false}, "notes_on_the_results": {"notes": ["With 2% less and more volume (steps of 0.02 in ln V), and the shape and atoms relaxed, in the same magnetic order, the pressure changes by +0.56 and −0.51 GPa, which is a bulk modulus of 26.8 GPa. Each 1% of volume changes a by 0.39%, b by 0.32% and c by 0.26%, and the angles too.", "The r²SCAN+U gap changes by −29 meV when squeezed and by +30 meV when stretched, so dE/d ln V is 1.47 eV and dE/dP is −55.1 meV per GPa.", "The least direct gap changes by −24 meV when squeezed and by +22 meV when stretched, so its dE/d ln V is 1.17 eV and its dE/dP is −43.6 meV per GPa.", "The integral of the spin density's size, which is 0.07 μB per atom, changes by +0.05% when squeezed and by −0.05% when stretched, so d ln m/d ln V is −0.02. The net moment doesn't change.", "The remaining notes are on the crystal's structure and ground state.", "The magnetic order is undecided, since the lowest states are too close to rank with confidence."]}, "run_times": {"this_property": ["r²SCAN+U relaxation in a fixed cell, 9 runs (62 atoms, 63 k-points, spin-polarised): from 82 s to 4.6 min (both of those: 4 steps) on 16 vCPUs, summing to 20 min.", "r²SCAN+U single point with band energies, 3 runs (62 atoms, 63 k-points, spin-polarised): from 64 s to 3.0 min (both of those: bands at 40 k-points) on 16 vCPUs, summing to 5.2 min.", "Together these used 6.7 vCPU-hours."]}}